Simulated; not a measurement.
{"formula": "La12InSi5", "space_group": "Immm", "property": "electric field gradients and quadrupole couplings", "method": {"name": "r²SCAN", "program": "dft", "known_error": "In our tests on 74 crystals, none a known magnet or with a U, 83 quadrupole couplings lay typically 10% from the measured ones, but small ones can be far off, and in four salts with nearly degenerate d orbitals Fe's Mössbauer splittings were mostly 1.6 to 3 times too large."}, "notes": ["The gradients are for atoms at rest. Vzz is the tensor's principal value of largest size. A coupling is the size of eQVzz/h, for the isotope's tabulated quadrupole moment Q (Stone, IAEA, INDC(NDS)-0833, 2021). A site's number counts its element's sites in the structure's order.", "Spin–orbit coupling is left out, which can move the gradients at and beside In. In our tests it moved some heavy elements' by next to nothing, and Bi's in Bi₂Se₃ by over half.", "The gradients are those of the magnetic state, whose order, uneven filling of the orbitals or slight distortion can give a site a gradient or an asymmetry that the structure's symmetry forbids. Where it makes a site's atoms differ, the largest is given. An NQR line leaves out the hyperfine field of that order, which would split it."], "caution": "Some of these results are doubtful; see the notes after them.", "structure": {"cell": {"a": 9.941, "b": 10.284, "c": 10.861}, "sites": [["La", "8l", 0, 0.1991, 0.2696], ["La", "8m", 0.2928, 0, 0.1813], ["La", "8n", 0.2342, 0.3201, 0], ["In", "2a", 0, 0, 0], ["Si", "2c", 0.5, 0.5, 0], ["Si", "4h", 0, 0.3815, 0.5], ["Si", "4j", 0.5, 0, 0.39]], "relaxed_in": "r²SCAN", "starting_structure": "a calculated one from the Alexandria database"}, "values": {"sites": {"La1": {"Vzz_1e21_V_per_m2": 14.9, "asymmetry": 0.45, "isotope": "139La", "quadrupole_coupling_size_MHz": 74.1, "highest_NQR_line_MHz": 15.5}, "La2": {"Vzz_1e21_V_per_m2": 10.5, "asymmetry": 0.96, "isotope": "139La", "quadrupole_coupling_size_MHz": 52.3, "highest_NQR_line_MHz": 10.1}, "La3": {"Vzz_1e21_V_per_m2": -11.4, "asymmetry": 0.61, "isotope": "139La", "quadrupole_coupling_size_MHz": 56.9, "highest_NQR_line_MHz": 11.7}, "In": {"Vzz_1e21_V_per_m2": 5.99, "asymmetry": 0.92, "Vzz_axis": "along b", "isotope": "115In", "quadrupole_coupling_size_MHz": 112, "highest_NQR_line_MHz": 17.3}, "Si1": {"Vzz_1e21_V_per_m2": -1.9, "asymmetry": 0.72}, "Si2": {"Vzz_1e21_V_per_m2": 2.47, "asymmetry": 0.24}, "Si3": {"Vzz_1e21_V_per_m2": -2.06, "asymmetry": 0.19}}}, "ground_state": {"method": "r²SCAN", "program": "dft", "energy_above_hull_meV_per_atom": 22, "magnetic_order": "ferromagnetic", "kind_of_order_is_decided_in_this_method": false}, "notes_on_the_results": {"notes": ["By Löwdin's projections, In's p orbital along the axis of Vzz holds 0.88 electrons, and the two across it 0.89 each on average. These counts move charge from anions to cations, so they compare only between sites with like neighbours, and to about 0.03 electron. In our tests an imbalance of under 0.2 electron followed the gradient poorly.", "At La1, La2, La3, Si1, Si2 and Si3, a coarser mesh of k-points may change the gradient by up to a quarter, or by 0.04 × 10²¹ V/m² where it is small.", "Where the asymmetry is near 1, Vzz's sign and axis say little.", "The remaining notes are on the crystal's structure and ground state.", "The magnetic order is undecided, since the lowest states are too close to rank with confidence. DFT often gives a metal weak moments that the real one lacks, so this one's may not be real."]}, "run_times": {"this_property": ["r²SCAN single point with electric field gradients, 2 runs (18 atoms, spin-polarised): 87 s (192 k-points) and 2.1 min (7×7×7 k-mesh) on 16 vCPUs (AMD EPYC).", "r²SCAN single point (18 atoms, 192 k-points, spin-polarised): 1.8 min on 16 vCPUs (AMD EPYC).", "Together these used 86 vCPU-minutes."]}}